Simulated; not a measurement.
{"formula": "As2TeSe2", "space_group": "R3m", "property": "infrared spectrum", "method": {"name": "r²SCAN+rVV10, from the harmonic vibrations at Γ and the Born charges, with the response to a field in r²SCAN", "program": "dft", "known_error": "In our tests of r²SCAN on 200 measured infrared and Raman lines of 41 crystals, half of the frequencies were within 1.6% and nine in ten within 7%, soft ones worst, but no intensity was compared with a measurement."}, "notes": ["By symmetry, the optical modes are 4A1 + 4E, seen in both Raman and infrared spectra.", "Only a few kinds of bond are examined in naming a mode's motion, so it may also stretch others.", "The lines are at their harmonic, transverse frequencies. Stability away from Γ wasn't calculated. Intensities are areas, averaged over directions and for a mole of the formula as it's written. A relative one has the largest as 100. Brackets give the direction of the field that is absorbed. Only the main shares of the kinetic energy are given.", "The values leave out spin–orbit coupling.", "The remaining notes are on the crystal's structure and ground state.", "Without spin–orbit coupling, a narrow gap in r²SCAN+rVV10 of a compound of Sb, Te, Hg or Tl can be too wide as well as too narrow.", "With spin–orbit coupling a gap in r²SCAN+rVV10 is usually too narrow, so it needn't be nearer the real one than the gap without."], "values": {"infrared_active_lines": 8, "strongest_line_cm-1": 33, "its_intensity_km_per_mol": 5079, "total_intensity_km_per_mol": 6182, "highest_polar_longitudinal_frequency_cm-1": 236, "lines": [{"frequency_cm-1": 33, "symmetry": "E (⊥ c)", "relative_intensity": 100, "raman_active": true, "kinetic_energy": "As 71%, Se 18%", "motion": "stretches As–Se"}, {"frequency_cm-1": 58, "symmetry": "E (⊥ c)", "relative_intensity": 16, "raman_active": true, "kinetic_energy": "As 43%, Se 39%, Te 18%"}, {"frequency_cm-1": 89, "symmetry": "A1 (∥ c)", "relative_intensity": 0, "raman_active": true, "kinetic_energy": "Te 37%, Se 33%, As 30%"}, {"frequency_cm-1": 141, "symmetry": "E (⊥ c)", "relative_intensity": 0, "raman_active": true, "kinetic_energy": "Se 62%, Te 25%"}, {"frequency_cm-1": 147, "symmetry": "E (⊥ c)", "relative_intensity": 0, "raman_active": true, "kinetic_energy": "Se 45%, As 38%, Te 17%"}, {"frequency_cm-1": 157, "symmetry": "A1 (∥ c)", "relative_intensity": 2, "raman_active": true, "kinetic_energy": "Se 92%", "motion": "stretches As–Se"}, {"frequency_cm-1": 208, "symmetry": "A1 (∥ c)", "relative_intensity": 4, "raman_active": true, "kinetic_energy": "As 64%, Se 20%, Te 15%", "motion": "stretches As–Se"}, {"frequency_cm-1": 236, "symmetry": "A1 (∥ c)", "relative_intensity": 0, "raman_active": true, "kinetic_energy": "As 69%, Se 19%"}]}, "structure": {"cell": {"a": 3.866, "c": 28.67}, "sites": [["As", "3a", 0, 0, 0], ["As", "3a", 0, 0, 0.214], ["Te", "3a", 0, 0, 0.3909], ["Se", "3a", 0, 0, 0.6059], ["Se", "3a", 0, 0, 0.8313]], "relaxed_in": "r²SCAN+rVV10", "starting_structure": "a calculated one from the Alexandria database"}, "ground_state": {"method": "r²SCAN+rVV10", "program": "dft", "energy_above_hull_meV_per_atom": 21, "magnetic_order": "none"}, "notes_on_the_results": {"notes": ["The Born charges, as means over directions and each element's atoms, are 6.23 for As, −2.15 for Te and −5.15 for Se. A line's dipole needn't follow from the mean Born charges, since their principal values run from 2.23 to 9.68 for As, from −3.16 to −0.13 for Te and from −6.64 to −1.23 for Se."]}, "run_times": {"this_property": ["r²SCAN+rVV10 finite-difference Γ-point phonons with their ground state, 2 runs (5 atoms): 66 s (432 k-points) and 2.4 min (1,350 k-points) on 16 vCPUs (AMD EPYC).", "r²SCAN DFPT permittivity and Born charges with their ground state (5 atoms, 432 k-points, 2,000-point k-mesh for the density and further k-points of its own for the field's response): 56 s on 16 vCPUs (AMD EPYC).", "Together these used 70 vCPU-minutes."]}}